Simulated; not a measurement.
{"formula": "TiPd6Hg", "space_group": "P4/mmm", "property": "relaxed structure and formation energy", "method": {"name": "r²SCAN", "program": "dft", "known_error": "On alloys and other crystals with few anions or none in our tests, it missed measured formation enthalpies by 0.05 eV per atom and volumes by 1.5% on average. Its competing phases and elements may have used any of our builds. Put on one zero, their energies agreed within 0.13 meV per atom in nine of ten, but about one magnetic run in fifty ended in another state."}, "notes": ["A learned potential took the relaxation's first steps, and DFT finished it. No distortion of lower symmetry was looked for, except any that an order of spins or orbitals brings, so the crystal may be unstable against one.", "The values with spin–orbit coupling rest on a further run, with no atom moved. All the others leave it out.", "The hull is built from a list of measured and predicted phases of these elements, in the same method. Most of those were relaxed by a learned potential and then loosely by DFT, which in a few left the potential's cell as it was.", "In our tests the cohesive energies of 22 transition metals missed by 0.4 eV per atom on average, and a compound carries its elements' errors in proportion.", "The states at the Fermi level are averaged over about 0.1 eV.", "A label such as Pd1 counts that element's sites, in the structure's order.", "Our list of phases has no other structure of this formula, so none was compared."], "structure": {"cell": {"a": 3.931, "c": 8.011}, "sites": [["Ti", "1a", 0, 0, 0], ["Pd", "1c", 0.5, 0.5, 0], ["Pd", "1d", 0.5, 0.5, 0.5], ["Pd", "4i", 0, 0.5, 0.2352], ["Hg", "1b", 0, 0, 0.5]], "relaxed_in": "r²SCAN", "before_relaxation": {"source": "a calculated one from the Alexandria database", "space_group": "P4/mmm", "cell": {"a": 3.977, "c": 8.049}, "sites": [["Ti", "1a", 0, 0, 0], ["Pd", "1c", 0.5, 0.5, 0], ["Pd", "1d", 0.5, 0.5, 0.5], ["Pd", "4i", 0, 0.5, 0.2349], ["Hg", "1b", 0, 0, 0.5]]}}, "values": {"formation_energy_eV_per_atom": -0.447, "energy_above_hull_meV_per_atom": 0, "cohesive_energy_eV_per_atom": 4.17, "band_gap_eV": 0.0, "states_at_fermi_level_per_eV_per_atom": 0.7, "unenhanced_sommerfeld_coefficient_mJ_per_K2_per_mol_of_atoms": 1.64, "density_g_per_cm3": 11.9, "volume_Å3_per_atom": 15.47, "magnetic_order": "none", "formation_energy_with_spin_orbit_eV_per_atom": -0.454, "band_gap_with_spin_orbit_eV": 0.0, "states_at_fermi_level_with_spin_orbit_per_eV_per_atom": 0.69, "dimensions_of_bonding": 3, "is_polar": false, "nearest_neighbours_Å": {"Pd–Pd": 2.72, "Ti–Pd": 2.72, "Pd–Hg": 2.78}, "neighbours": {"Ti": "12 Pd (8 at 2.72 and 4 at 2.78 Å) [cuboctahedron]", "Pd1": "8 Pd at 2.72 Å and 4 Ti at 2.78 Å [cuboctahedron]", "Pd2": "4 Hg at 2.78 Å and 8 Pd at 2.89 Å [cuboctahedron]", "Pd3": "2 Ti at 2.72 Å, 8 Pd (2 at 2.72, 4 at 2.78 and 2 at 2.89 Å) and 2 Hg at 2.89 Å [cuboctahedron]", "Hg": "12 Pd (4 at 2.78 and 8 at 2.89 Å) [cuboctahedron]"}, "shortest_distances_of_other_pairs_Å": {"Ti–Ti": 3.93, "Hg–Hg": 3.93}, "lowest_mixture_of_other_formulas": [{"formula": "Ti2Pd9Hg", "space_group": "P4/mmm", "share_of_atoms": 0.75, "formation_energy_eV_per_atom": -0.525, "structure_is_from": "Alexandria"}, {"formula": "Pd3Hg", "space_group": "I4/mmm", "share_of_atoms": 0.25, "formation_energy_eV_per_atom": -0.172, "structure_is_from": "the Materials Project"}], "energy_above_that_mixture_meV_per_atom": -10}, "notes_on_the_results": {"notes": ["The formation energy is relative to ω-Ti (lower in r²SCAN than its usual form), fcc Pd (ferromagnetic in r²SCAN, unlike the real metal; the moments lower that metal by about 10 meV per Pd atom) and solid Hg.", "The relaxed crystal is itself among the listed phases, one from Alexandria.", "No lower state came from starting with parallel spins."]}, "run_times": {"relaxation_and_ground_state": ["The learned potential PET-MAD, first guess at the structure, which DFT may not use (8 atoms): 13 s on 4 vCPUs (Intel Xeon).", "r²SCAN single point, 5 runs (8 atoms): from 11 s (294 k-points, light settings) to 25 s (810 k-points) on 4 vCPUs (Intel Xeon), summing to 88 s.", "r²SCAN relaxation (8 atoms, 294 k-points, 6 steps): 25 s on 4 vCPUs (Intel Xeon).", "r²SCAN relaxation (8 atoms, 810 k-points, 5 steps): 7 s on 16 vCPUs (Intel Xeon).", "r²SCAN single point with band energies (8 atoms, 384 k-points, bands at 178 k-points): 28 s on 4 vCPUs (Intel Xeon).", "r²SCAN single point with density of states (8 atoms, 144 k-points, 1,152-point k-mesh for the density of states): 23 s on 4 vCPUs (Intel Xeon).", "r²SCAN+SOC single point with density of states (8 atoms, 144 k-points, 1,152-point k-mesh for the density of states): 29 s on 16 vCPUs (Intel Xeon).", "Together these used 21 vCPU-minutes."]}}